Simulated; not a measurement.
{"material": "amorphous Al₂Mg₂O₅ on Ga₂AsP", "family": "amorphous insulators on silicon, germanium and other cubic channels", "design": {"channel": "Ga2AsP", "host": "Al", "guest": "Mg", "share": 0.5, "nitrogen": 0}, "what": "one periodic stack of amorphous Al₂Mg₂O₅ and Ga₂AsP(001), with two interfaces", "formula": "Al34Ga48Mg34As20O97P20", "method": "A stack is periodic, with two abrupt interfaces on Ga₂AsP(001), and has no native oxide, interlayer, hydrogen or fixed charge. Both of the channel's faces end in Ga. The insulator has just enough extra anions to take the electrons of the faces' cut bonds. The channel is an unstrained, ordered cell of eight atoms, and not a random alloy. The insulator was melted and quenched between the faces by the learned potential PET-MAD, with every mass set to 25 u, under restraints that keep the channel whole, its back bonds free of anions, the anions apart and the film unpolarised. Then r²SCAN relaxed it for up to about eight steps at one k-point, with the channel's inner planes held, and lined up the two sides by the potentials at their atoms. The insulator's edges are medians over 6 cells of the glass alone, which PET-MAD quenched and r²SCAN relaxed. They are from PBE0 with 1/ε∞ of exact exchange, in one snapshot of PET-MAD's zero-point and 300 K vibrations. The channel's edges are HSE06's at r²SCAN's lattice, with the valence edge raised as spin–orbit coupling raises r²SCAN's. The code is our DFT code, but for the channel's lattice and spin–orbit shift and the glass's ε∞, which are VASP's.", "check_against_measurements": {"summary": "This method failed its check, against internal photoemission from one group on 12 channels and photoemission from seven groups on silicon. Between channels, a change in the insulator's conduction edge over the channel's valence edge was 0.68 eV off (root mean square), where 0.5 was allowed and predicting no change gives 0.70. A change of insulator was 0.69 eV off for electrons, against 0.64, and 0.87 for holes, against 0.92. Without silica, both were about twice as far off as predicting no change. Against internal photoemission, the conduction edges of insulators other than silica lay 0.5 eV too low on silicon, on average, and 0.5 eV too high on germanium. Barriers for holes were 0.7 eV too high on average, and Al₂O₃'s and HfO₂'s on silicon 0.9 to 2.3 eV too high. Nine of the alloy channels weren't compared, SiGe among them. The channel's gap, which the barrier for electrons subtracts, is unchecked, as are the density, the permittivity and the bonds.", "properties": {}}, "caveats": ["The potential feels no long-range field, and it sets where the ions near the interface end up, and so the interface's dipole. Melting eight pairs again in r²SCAN moved their mean barriers by up to 0.7 eV, and the standard errors leave that out.", "A stack has a gap if r²SCAN gives it over 0.3 eV at its one k-point. The others are averaged in, and the mean is unsound if they are the majority.", "By our own rule, a cell is partly crystallised if its cations' strongest Bragg peak is over half a perfect crystal's. Glassy ones have 0.15 to 0.4 of it, and some lie between.", "The hybrid's gaps of these glasses can miss those of real films by about 2 eV either way. Silica's is 9.9 eV against a measured 8.9 (Afanas'ev and Stesmans, 2000)."], "this_stack": {"electron_barrier_ev": 1.448, "hole_barrier_ev": 3.33, "r2scan_gap_at_one_k_point_ev": 2.02}, "mean_of_all_stacks": {"electron_barrier_ev": 1.411, "hole_barrier_ev": 3.367, "percent_with_a_gap": 100.0}, "partly_crystallised": false, "strongest_bragg_peak_of_the_cations": 0.167, "mean_atom_of_the_channel_faces": {"bonds_to_insulator_anions": 2.0, "bonds_to_insulator_cations": 0.25, "bonds_along_the_face": 0.0, "share_with_under_four_bonds": 0.0}, "largest_force_left_ev_angstrom": 0.052, "quench_ps": 13.8, "structure_from_learned_potential": {"lattice_angstrom": [[11.115, 0.0, 0.0], [0.0, 11.115, 0.0], [0.0, 0.0, 31.743]], "sites_fractional": [["Ga", 0.0259, 0.0271, 0.4389], ["Ga", 0.2292, 0.2559, 0.4474], ["Ga", 0.9791, 0.5025, 0.4326], ["Ga", 0.1989, 0.7355, 0.4419], ["Ga", 0.5401, 0.0509, 0.4413], ["Ga", 0.7612, 0.286, 0.429], ["Ga", 0.5168, 0.5039, 0.4369], ["Ga", 0.7256, 0.7297, 0.4394], ["P", 0.1213, 0.3781, 0.3971], ["As", 0.3772, 0.1429, 0.3999], ["P", 0.1204, 0.8801, 0.3934], ["As", 0.3639, 0.6286, 0.4018], ["P", 0.624, 0.3875, 0.3874], ["As", 0.8808, 0.133, 0.3952], ["P", 0.6278, 0.886, 0.4], ["As", 0.8658, 0.6347, 0.389], ["Ga", 0.0083, 0.2529, 0.3501], ["Ga", 0.2528, 0.0054, 0.3528], ["Ga", 0.0059, 0.7547, 0.3487], ["Ga", 0.247, 0.5022, 0.3525], ["Ga", 0.5028, 0.251, 0.3498], ["Ga", 0.7495, 0.0003, 0.352], ["Ga", 0.5004, 0.7549, 0.3546], ["Ga", 0.7482, 0.5055, 0.3462], ["P", 0.125, 0.125, 0.3064], ["As", 0.375, 0.375, 0.3064], ["P", 0.125, 0.625, 0.3064], ["As", 0.375, 0.875, 0.3064], ["P", 0.625, 0.125, 0.3064], ["As", 0.875, 0.375, 0.3064], ["P", 0.625, 0.625, 0.3064], ["As", 0.875, 0.875, 0.3064], ["Ga", 0.0044, 0.0, 0.2626], ["Ga", 0.2456, 0.25, 0.2626], ["Ga", 0.0044, 0.5, 0.2626], ["Ga", 0.2456, 0.75, 0.2626], ["Ga", 0.5044, 0.0, 0.2626], ["Ga", 0.7456, 0.25, 0.2626], ["Ga", 0.5044, 0.5, 0.2626], ["Ga", 0.7456, 0.75, 0.2626], ["P", 0.125, 0.375, 0.2189], ["As", 0.375, 0.125, 0.2189], ["P", 0.125, 0.875, 0.2189], ["As", 0.375, 0.625, 0.2189], ["P", 0.625, 0.375, 0.2189], ["As", 0.875, 0.125, 0.2189], ["P", 0.625, 0.875, 0.2189], ["As", 0.875, 0.625, 0.2189], ["Ga", 0.0044, 0.25, 0.1751], ["Ga", 0.2456, 0.0, 0.1751], ["Ga", 0.0044, 0.75, 0.1751], ["Ga", 0.2456, 0.5, 0.1751], ["Ga", 0.5044, 0.25, 0.1751], ["Ga", 0.7456, 0.0, 0.1751], ["Ga", 0.5044, 0.75, 0.1751], ["Ga", 0.7456, 0.5, 0.1751], ["P", 0.125, 0.125, 0.1313], ["As", 0.375, 0.375, 0.1313], ["P", 0.125, 0.625, 0.1313], ["As", 0.375, 0.875, 0.1313], ["P", 0.625, 0.125, 0.1313], ["As", 0.875, 0.375, 0.1313], ["P", 0.625, 0.625, 0.1313], ["As", 0.875, 0.875, 0.1313], ["Ga", 0.0122, 0.9961, 0.0871], ["Ga", 0.2494, 0.249, 0.087], ["Ga", 0.0029, 0.4974, 0.0846], ["Ga", 0.2532, 0.7437, 0.0883], ["Ga", 0.506, 0.998, 0.0881], ["Ga", 0.7586, 0.2447, 0.0867], ["Ga", 0.5076, 0.4983, 0.0857], ["Ga", 0.7577, 0.7383, 0.0872], ["P", 0.1285, 0.3685, 0.0425], ["As", 0.3868, 0.1255, 0.0406], ["P", 0.1413, 0.8717, 0.0447], ["As", 0.3818, 0.6288, 0.0413], ["P", 0.6435, 0.3755, 0.0435], ["As", 0.8995, 0.1273, 0.0409], ["P", 0.635, 0.8694, 0.0486], ["As", 0.8881, 0.6287, 0.0342], ["Ga", 0.0544, 0.2189, 0.9913], ["Ga", 0.2582, 0.9963, 0.999], ["Ga", 0.0455, 0.7513, 0.9937], ["Ga", 0.2298, 0.5177, 0.0024], ["Ga", 0.5492, 0.2285, 0.0036], ["Ga", 0.7585, 0.9928, 0.0094], ["Ga", 0.5352, 0.7449, 0.0017], ["Ga", 0.7399, 0.5092, 0.9931], ["O", 0.4816, 0.9925, 0.4888], ["Al", 0.5384, 0.0083, 0.857], ["Mg", 0.7603, 0.5463, 0.4988], ["O", 0.5983, 0.1219, 0.6212], ["O", 0.1407, 0.0834, 0.9695], ["Mg", 0.7171, 0.8491, 0.9107], ["Al", 0.0467, 0.7964, 0.5976], ["O", 0.4474, 0.4237, 0.74], ["O", 0.0631, 0.1, 0.5555], ["O", 0.722, 0.3322, 0.6089], ["O", 0.6119, 0.6069, 0.9826], ["O", 0.1562, 0.3378, 0.6889], ["O", 0.2745, 0.1517, 0.733], ["Al", 0.2386, 0.638, 0.6099], ["Al", 0.196, 0.3937, 0.8323], ["Mg", 0.7117, 0.1955, 0.8211], ["Al", 0.8084, 0.7279, 0.5801], ["Al", 0.4223, 0.5288, 0.7824], ["Mg", 0.9415, 0.1361, 0.7705], ["Al", 0.6831, 0.193, 0.5813], ["Al", 0.0204, 0.286, 0.7102], ["O", 0.7959, 0.959, 0.9546], ["O", 0.1973, 0.8261, 0.49], ["Mg", 0.9705, 0.5255, 0.5806], ["O", 0.8075, 0.1589, 0.5494], ["O", 0.8592, 0.4012, 0.4621], ["Al", 0.5899, 0.3469, 0.7431], ["Mg", 0.8617, 0.316, 0.5235], ["O", 0.7621, 0.2297, 0.9157], ["Mg", 0.6483, 0.6614, 0.6625], ["O", 0.9862, 0.7882, 0.7054], ["O", 0.9208, 0.8272, 0.5567], ["O", 0.0199, 0.936, 0.6282], ["O", 0.6359, 0.3064, 0.6912], ["Al", 0.1487, 0.953, 0.9232], ["O", 0.8211, 0.7123, 0.4855], ["Mg", 0.963, 0.6094, 0.674], ["O", 0.1914, 0.3056, 0.5978], ["O", 0.6268, 0.3266, 0.8545], ["O", 0.5301, 0.804, 0.9467], ["O", 0.355, 0.4217, 0.8195], ["Mg", 0.9104, 0.0181, 0.5401], ["O", 0.9807, 0.3111, 0.7624], ["Mg", 0.6102, 0.0623, 0.7549], ["O", 0.3101, 0.1151, 0.5456], ["Al", 0.171, 0.6318, 0.7732], ["Mg", 0.8068, 0.9549, 0.8221], ["Al", 0.2895, 0.1494, 0.8696], ["O", 0.2466, 0.8961, 0.7015], ["O", 0.4162, 0.2927, 0.651], ["O", 0.3598, 0.6798, 0.9042], ["O", 0.8751, 0.1321, 0.8292], ["Mg", 0.6518, 0.4712, 0.5789], ["Mg", 0.4667, 0.2795, 0.8255], ["O", 0.1247, 0.4974, 0.7982], ["Al", 0.7591, 0.5475, 0.7341], ["Al", 0.402, 0.3657, 0.9316], ["Mg", 0.9774, 0.7825, 0.4965], ["O", 0.4539, 0.8747, 0.8622], ["Al", 0.8262, 0.5772, 0.8949], ["O", 0.8433, 0.4733, 0.8518], ["O", 0.0292, 0.4895, 0.6361], ["O", 0.5275, 0.0722, 0.6984], ["O", 0.2978, 0.2717, 0.9039], ["Mg", 0.4196, 0.8223, 0.8002], ["O", 0.6528, 0.1116, 0.9863], ["Mg", 0.1376, 0.5144, 0.5119], ["O", 0.4402, 0.1302, 0.8586], ["O", 0.4456, 0.4073, 0.5684], ["Al", 0.164, 0.3642, 0.9146], ["Al", 0.3693, 0.4344, 0.52], ["O", 0.0119, 0.4031, 0.5373], ["Al", 0.675, 0.8018, 0.7383], ["O", 0.2142, 0.4885, 0.8817], ["Mg", 0.1819, 0.0031, 0.5145], ["Mg", 0.5584, 0.6289, 0.9238], ["O", 0.0712, 0.32, 0.865], ["O", 0.2397, 0.0627, 0.6327], ["O", 0.8061, 0.8317, 0.7717], ["O", 0.1787, 0.8887, 0.5725], ["Mg", 0.1785, 0.6486, 0.9082], ["Al", 0.1191, 0.0228, 0.5988], ["O", 0.9108, 0.7166, 0.6247], ["O", 0.7055, 0.6756, 0.8948], ["O", 0.326, 0.659, 0.786], ["O", 0.1321, 0.8258, 0.8801], ["Mg", 0.2712, 0.744, 0.5365], ["Al", 0.7601, 0.3696, 0.661], ["O", 0.3655, 0.7205, 0.5911], ["O", 0.8815, 0.2838, 0.6797], ["O", 0.6944, 0.388, 0.5236], ["Al", 0.6445, 0.3467, 0.9106], ["O", 0.5603, 0.5297, 0.6314], ["O", 0.6273, 0.604, 0.461], ["Mg", 0.1465, 0.8921, 0.8204], ["O", 0.8017, 0.5763, 0.5625], ["Mg", 0.0465, 0.1495, 0.845], ["Mg", 0.6744, 0.4816, 0.8264], ["Al", 0.4326, 0.4411, 0.6225], ["Mg", 0.6353, 0.9679, 0.6554], ["O", 0.9722, 0.9559, 0.4864], ["O", 0.3019, 0.9556, 0.7973], ["O", 0.479, 0.3921, 0.4815], ["O", 0.1416, 0.1248, 0.4668], ["O", 0.9662, 0.6445, 0.9045], ["O", 0.5567, 0.184, 0.5433], ["Al", 0.4551, 0.0532, 0.5376], ["O", 0.0136, 0.1218, 0.7077], ["Al", 0.8542, 0.1252, 0.6926], ["O", 0.2764, 0.4179, 0.9591], ["Al", 0.5073, 0.8019, 0.5986], ["Al", 0.2355, 0.0928, 0.7818], ["O", 0.8969, 0.5951, 0.7552], ["O", 0.0837, 0.0482, 0.7943], ["Mg", 0.3131, 0.8975, 0.62], ["O", 0.5009, 0.4664, 0.9059], ["Mg", 0.3928, 0.5503, 0.8636], ["O", 0.5303, 0.5765, 0.8188], ["Al", 0.9794, 0.7995, 0.8969], ["O", 0.8644, 0.8727, 0.8719], ["O", 0.2964, 0.9186, 0.944], ["O", 0.0721, 0.6192, 0.4659], ["Mg", 0.3201, 0.3101, 0.711], ["Al", 0.5882, 0.2874, 0.5021], ["O", 0.1636, 0.0615, 0.8823], ["O", 0.7168, 0.8236, 0.6848], ["Al", 0.9394, 0.7513, 0.7582], ["O", 0.2426, 0.2171, 0.8206], ["O", 0.4785, 0.8558, 0.651], ["Mg", 0.9514, 0.4567, 0.7962], ["O", 0.5685, 0.2281, 0.7777], ["O", 0.0727, 0.7548, 0.7891], ["O", 0.644, 0.1948, 0.4606], ["O", 0.6599, 0.7593, 0.5979], ["Al", 0.5423, 0.1972, 0.6648], ["O", 0.1615, 0.7442, 0.6406], ["O", 0.3029, 0.575, 0.5183], ["Mg", 0.4233, 0.9234, 0.7067], ["Mg", 0.1764, 0.0586, 0.6918], ["O", 0.4587, 0.9319, 0.5732], ["O", 0.8016, 0.0315, 0.6549], ["O", 0.7085, 0.4303, 0.7663], ["O", 0.5393, 0.876, 0.7533], ["O", 0.287, 0.5046, 0.6339], ["O", 0.2407, 0.3479, 0.4991], ["O", 0.1583, 0.6329, 0.7185], ["O", 0.6417, 0.6482, 0.73], ["O", 0.7894, 0.5202, 0.6794], ["Al", 0.1572, 0.4021, 0.6381], ["Al", 0.4039, 0.8284, 0.9132], ["Mg", 0.1345, 0.2606, 0.5426], ["O", 0.764, 0.4592, 0.9332], ["Mg", 0.3238, 0.1959, 0.6019], ["Mg", 0.9059, 0.3303, 0.8985], ["O", 0.1179, 0.6478, 0.5696], ["O", 0.0352, 0.3173, 0.9446], ["O", 0.5298, 0.286, 0.9487], ["O", 0.6328, 0.0056, 0.8999], ["Al", 0.7162, 0.089, 0.9348], ["O", 0.0308, 0.8584, 0.9478], ["Al", 0.1486, 0.7751, 0.6953], ["O", 0.7848, 0.1054, 0.7421], ["O", 0.6434, 0.0256, 0.8163], ["O", 0.1456, 0.6329, 0.9715], ["Mg", 0.8821, 0.8747, 0.6623]]}, "structure_after_r2scan": {"lattice_angstrom": [[11.115, 0.0, 0.0], [0.0, 11.115, 0.0], [0.0, 0.0, 31.743]], "sites_fractional": [["Ga", 0.0174, 0.02, 0.4393], ["Ga", 0.2205, 0.249, 0.4484], ["Ga", 0.9719, 0.4939, 0.4318], ["Ga", 0.1872, 0.7244, 0.4431], ["Ga", 0.533, 0.0478, 0.4414], ["Ga", 0.7549, 0.2817, 0.4293], ["Ga", 0.5101, 0.4993, 0.4373], ["Ga", 0.722, 0.7244, 0.4395], ["P", 0.1174, 0.3728, 0.3968], ["As", 0.3718, 0.1411, 0.3998], ["P", 0.1171, 0.8754, 0.3941], ["As", 0.3587, 0.6258, 0.4027], ["P", 0.6195, 0.3849, 0.3874], ["As", 0.8761, 0.1299, 0.3952], ["P", 0.6248, 0.8839, 0.4005], ["As", 0.862, 0.6313, 0.3889], ["Ga", 0.0053, 0.2492, 0.3501], ["Ga", 0.2498, 0.0025, 0.3534], ["Ga", 0.0033, 0.7518, 0.349], ["Ga", 0.2441, 0.4994, 0.3529], ["Ga", 0.4994, 0.2479, 0.3499], ["Ga", 0.746, 0.9977, 0.3521], ["Ga", 0.4984, 0.7527, 0.3554], ["Ga", 0.7447, 0.5025, 0.3462], ["P", 0.125, 0.125, 0.3064], ["As", 0.375, 0.375, 0.3064], ["P", 0.125, 0.625, 0.3064], ["As", 0.375, 0.875, 0.3064], ["P", 0.625, 0.125, 0.3064], ["As", 0.875, 0.375, 0.3064], ["P", 0.625, 0.625, 0.3064], ["As", 0.875, 0.875, 0.3064], ["Ga", 0.0044, 0.0, 0.2626], ["Ga", 0.2456, 0.25, 0.2626], ["Ga", 0.0044, 0.5, 0.2626], ["Ga", 0.2456, 0.75, 0.2626], ["Ga", 0.5044, 0.0, 0.2626], ["Ga", 0.7456, 0.25, 0.2626], ["Ga", 0.5044, 0.5, 0.2626], ["Ga", 0.7456, 0.75, 0.2626], ["P", 0.125, 0.375, 0.2189], ["As", 0.375, 0.125, 0.2189], ["P", 0.125, 0.875, 0.2189], ["As", 0.375, 0.625, 0.2189], ["P", 0.625, 0.375, 0.2189], ["As", 0.875, 0.125, 0.2189], ["P", 0.625, 0.875, 0.2189], ["As", 0.875, 0.625, 0.2189], ["Ga", 0.0044, 0.25, 0.1751], ["Ga", 0.2456, 0.0, 0.1751], ["Ga", 0.0044, 0.75, 0.1751], ["Ga", 0.2456, 0.5, 0.1751], ["Ga", 0.5044, 0.25, 0.1751], ["Ga", 0.7456, 0.0, 0.1751], ["Ga", 0.5044, 0.75, 0.1751], ["Ga", 0.7456, 0.5, 0.1751], ["P", 0.125, 0.125, 0.1313], ["As", 0.375, 0.375, 0.1313], ["P", 0.125, 0.625, 0.1313], ["As", 0.375, 0.875, 0.1313], ["P", 0.625, 0.125, 0.1313], ["As", 0.875, 0.375, 0.1313], ["P", 0.625, 0.625, 0.1313], ["As", 0.875, 0.875, 0.1313], ["Ga", 0.0104, 0.9972, 0.0874], ["Ga", 0.2474, 0.249, 0.0871], ["Ga", 0.001, 0.498, 0.085], ["Ga", 0.2511, 0.7442, 0.0883], ["Ga", 0.5038, 0.9991, 0.0882], ["Ga", 0.7556, 0.2453, 0.0868], ["Ga", 0.5063, 0.4988, 0.086], ["Ga", 0.7554, 0.7385, 0.0872], ["P", 0.1222, 0.3659, 0.0434], ["As", 0.3788, 0.1223, 0.0406], ["P", 0.1352, 0.87, 0.0452], ["As", 0.3756, 0.6248, 0.0414], ["P", 0.6372, 0.3733, 0.0435], ["As", 0.8919, 0.124, 0.0413], ["P", 0.6284, 0.8665, 0.0488], ["As", 0.8805, 0.625, 0.0343], ["Ga", 0.0431, 0.2157, 0.9927], ["Ga", 0.2479, 0.9935, 0.9988], ["Ga", 0.0353, 0.7485, 0.9954], ["Ga", 0.2209, 0.5151, 0.0028], ["Ga", 0.5404, 0.225, 0.0044], ["Ga", 0.7509, 0.9891, 0.0093], ["Ga", 0.5268, 0.7415, 0.0021], ["Ga", 0.7298, 0.5053, 0.9926], ["O", 0.4668, 0.9909, 0.4878], ["Al", 0.5178, 0.002, 0.858], ["Mg", 0.7534, 0.5399, 0.499], ["O", 0.5743, 0.1167, 0.6214], ["O", 0.1277, 0.0797, 0.9708], ["Mg", 0.6954, 0.8425, 0.9116], ["Al", 0.0275, 0.7902, 0.5995], ["O", 0.426, 0.4144, 0.7415], ["O", 0.0463, 0.0945, 0.5564], ["O", 0.7023, 0.326, 0.6096], ["O", 0.6027, 0.6039, 0.9826], ["O", 0.1362, 0.3294, 0.6901], ["O", 0.2523, 0.1406, 0.7341], ["Al", 0.2191, 0.6323, 0.6118], ["Al", 0.1725, 0.3876, 0.8337], ["Mg", 0.6919, 0.1883, 0.8227], ["Al", 0.7915, 0.7211, 0.5814], ["Al", 0.3985, 0.5195, 0.7837], ["Mg", 0.9184, 0.1244, 0.7705], ["Al", 0.6645, 0.1862, 0.5825], ["Al", 0.9995, 0.2771, 0.711], ["O", 0.7806, 0.9535, 0.9542], ["O", 0.1735, 0.8156, 0.4913], ["Mg", 0.9557, 0.5189, 0.5815], ["O", 0.7899, 0.1523, 0.5508], ["O", 0.8526, 0.3945, 0.4618], ["Al", 0.5699, 0.3398, 0.7442], ["Mg", 0.8482, 0.3081, 0.5257], ["O", 0.7459, 0.2238, 0.9158], ["Mg", 0.6284, 0.6548, 0.664], ["O", 0.965, 0.7843, 0.7067], ["O", 0.9034, 0.8212, 0.5579], ["O", 0.9996, 0.93, 0.6294], ["O", 0.6156, 0.2999, 0.6921], ["Al", 0.1311, 0.9477, 0.9244], ["O", 0.8195, 0.7033, 0.4849], ["Mg", 0.9466, 0.6006, 0.6759], ["O", 0.1758, 0.299, 0.5992], ["O", 0.6075, 0.3201, 0.8554], ["O", 0.5145, 0.7987, 0.9471], ["O", 0.3315, 0.4121, 0.8209], ["Mg", 0.8928, 0.0121, 0.5413], ["O", 0.959, 0.3007, 0.7631], ["Mg", 0.5896, 0.0552, 0.7558], ["O", 0.2953, 0.1075, 0.5466], ["Al", 0.1475, 0.6229, 0.7737], ["Mg", 0.7863, 0.9465, 0.8235], ["Al", 0.2672, 0.1425, 0.8699], ["O", 0.226, 0.8871, 0.7035], ["O", 0.3968, 0.2872, 0.6518], ["O", 0.3437, 0.6731, 0.9053], ["O", 0.8539, 0.1228, 0.8293], ["Mg", 0.6334, 0.4657, 0.5791], ["Mg", 0.4478, 0.2727, 0.8265], ["O", 0.1019, 0.4888, 0.7988], ["Al", 0.7385, 0.5406, 0.7349], ["Al", 0.3857, 0.3553, 0.9325], ["Mg", 0.9703, 0.7809, 0.4986], ["O", 0.437, 0.8664, 0.8629], ["Al", 0.8067, 0.5726, 0.8951], ["O", 0.8234, 0.4699, 0.8519], ["O", 0.0131, 0.4832, 0.6369], ["O", 0.506, 0.0663, 0.6991], ["O", 0.2788, 0.2655, 0.9043], ["Mg", 0.3976, 0.8146, 0.8012], ["O", 0.6438, 0.1081, 0.9875], ["Mg", 0.1255, 0.5053, 0.5124], ["O", 0.4177, 0.1224, 0.8585], ["O", 0.4323, 0.4044, 0.5688], ["Al", 0.1467, 0.3594, 0.916], ["Al", 0.358, 0.4289, 0.5201], ["O", 0.9981, 0.3967, 0.5379], ["Al", 0.654, 0.795, 0.7395], ["O", 0.1924, 0.484, 0.8827], ["Mg", 0.1649, 0.9972, 0.5161], ["Mg", 0.5383, 0.6223, 0.9246], ["O", 0.0507, 0.3139, 0.8666], ["O", 0.221, 0.0546, 0.6335], ["O", 0.7844, 0.8228, 0.7733], ["O", 0.1583, 0.8824, 0.5734], ["Mg", 0.1617, 0.6442, 0.9096], ["Al", 0.0989, 0.0165, 0.6002], ["O", 0.8926, 0.7096, 0.6261], ["O", 0.6844, 0.6687, 0.8949], ["O", 0.3029, 0.6497, 0.7859], ["O", 0.1121, 0.8185, 0.8816], ["Mg", 0.2523, 0.7341, 0.5376], ["Al", 0.7397, 0.363, 0.6619], ["O", 0.3459, 0.714, 0.5923], ["O", 0.8614, 0.2762, 0.6797], ["O", 0.6829, 0.3826, 0.5231], ["Al", 0.6276, 0.34, 0.9113], ["O", 0.5428, 0.5242, 0.6322], ["O", 0.6225, 0.5995, 0.4603], ["Mg", 0.1232, 0.8827, 0.8215], ["O", 0.7869, 0.5706, 0.5628], ["Mg", 0.0256, 0.1439, 0.8449], ["Mg", 0.6536, 0.4766, 0.8275], ["Al", 0.4152, 0.4353, 0.6234], ["Mg", 0.6139, 0.9624, 0.6565], ["O", 0.9584, 0.9538, 0.4871], ["O", 0.2788, 0.9464, 0.7992], ["O", 0.468, 0.3871, 0.4812], ["O", 0.1335, 0.1169, 0.4665], ["O", 0.9448, 0.6393, 0.9077], ["O", 0.5425, 0.1778, 0.5427], ["Al", 0.44, 0.047, 0.5375], ["O", 0.9923, 0.1131, 0.7076], ["Al", 0.8331, 0.1175, 0.692], ["O", 0.2618, 0.4123, 0.9596], ["Al", 0.4894, 0.794, 0.599], ["Al", 0.2119, 0.0824, 0.7828], ["O", 0.8768, 0.5879, 0.7554], ["O", 0.0601, 0.0371, 0.7947], ["Mg", 0.2975, 0.8938, 0.618], ["O", 0.4834, 0.4583, 0.9073], ["Mg", 0.3724, 0.5403, 0.8653], ["O", 0.5065, 0.5658, 0.8201], ["Al", 0.9594, 0.7939, 0.8994], ["O", 0.8446, 0.8644, 0.8732], ["O", 0.2801, 0.9132, 0.9443], ["O", 0.0668, 0.6065, 0.4645], ["Mg", 0.2989, 0.2996, 0.7132], ["Al", 0.5773, 0.2813, 0.502], ["O", 0.1414, 0.0553, 0.8834], ["O", 0.695, 0.8189, 0.6859], ["Al", 0.918, 0.7442, 0.7592], ["O", 0.2157, 0.2072, 0.8213], ["O", 0.4588, 0.852, 0.6506], ["Mg", 0.929, 0.4476, 0.7963], ["O", 0.549, 0.221, 0.7787], ["O", 0.051, 0.7459, 0.7901], ["O", 0.6352, 0.1911, 0.4599], ["O", 0.6423, 0.7519, 0.5984], ["Al", 0.5219, 0.1913, 0.6658], ["O", 0.1395, 0.7369, 0.6419], ["O", 0.2902, 0.569, 0.5171], ["Mg", 0.4023, 0.9163, 0.7072], ["Mg", 0.1549, 0.0479, 0.6927], ["O", 0.4425, 0.9215, 0.5714], ["O", 0.7802, 0.0251, 0.6538], ["O", 0.6879, 0.424, 0.7672], ["O", 0.5178, 0.869, 0.7542], ["O", 0.2695, 0.4985, 0.6348], ["O", 0.229, 0.3404, 0.4999], ["O", 0.1318, 0.6238, 0.7189], ["O", 0.6216, 0.6417, 0.7306], ["O", 0.7698, 0.5126, 0.6802], ["Al", 0.1406, 0.3952, 0.6397], ["Al", 0.3873, 0.8221, 0.914], ["Mg", 0.1206, 0.2546, 0.5442], ["O", 0.7486, 0.4527, 0.9332], ["Mg", 0.3064, 0.1876, 0.6035], ["Mg", 0.8884, 0.3274, 0.9008], ["O", 0.1019, 0.6407, 0.5703], ["O", 0.019, 0.3142, 0.9465], ["O", 0.5148, 0.2772, 0.9493], ["O", 0.6115, 0.0016, 0.9012], ["Al", 0.6996, 0.0834, 0.9351], ["O", 0.0145, 0.855, 0.9497], ["Al", 0.1269, 0.768, 0.6967], ["O", 0.7632, 0.0937, 0.7411], ["O", 0.6231, 0.0186, 0.8174], ["O", 0.1364, 0.6317, 0.973], ["Mg", 0.8606, 0.8685, 0.6635]]}, "definitions": "The barrier for holes is the channel's valence edge less the insulator's, and that for electrons is the insulator's conduction edge less the channel's. By our own rule, the glass's valence edge passes over one filled level for every 20 anions, which in oxides usually puts it 0.2 to 0.7 eV under the highest, and with nitrogen can put it further. Its conduction edge passes over up to as many empty levels that are spread over fewer than ten atoms.", "run_times": ["r²SCAN and HSE06 on the channel's crystal in our DFT code (8 atoms): 49 s on 16 vCPUs (AMD EPYC).", "melt, quench and vibrations of the glass with PET-MAD, 6 runs (126 atoms): 1,269 to 2,663 s each on 4 vCPUs (AMD EPYC, Intel Xeon).", "r²SCAN relaxation of the glass in our DFT code, 6 runs (126 atoms): 90 to 244 s each on 16 vCPUs (AMD EPYC, Intel Xeon).", "levels of the glass in our DFT code, once with HSE06 and twice with dielectric-dependent PBE0, 6 runs (126 atoms): 185 to 324 s each on 16 vCPUs (AMD EPYC).", "melt and quench of the insulator on the channel with PET-MAD, 10 runs (253 atoms): 634 to 1,503 s each on 16 vCPUs (AMD EPYC, Intel Xeon).", "r²SCAN relaxation of the stack in our DFT code, 10 runs (253 atoms): 143 to 436 s each on 16 vCPUs (AMD EPYC, Intel Xeon)."]}